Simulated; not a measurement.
{"formula": "Li2Hf(BO3)2", "space_group": "P-3", "property": "effective masses", "method": {"name": "r²SCAN+rVV10 without spin–orbit coupling or phonons, as the bare bands' conductivity masses, averaged over each edge's carriers at 300 K", "program": "The DFT code and BoltzTraP2 26.3.1", "known_error": "We have no test on bands as narrow as its holes', whose masses depend strongly on the functional, and whose real carriers often hop as small polarons, while in our tests the electrons' masses of 12 semiconductors were 8% off HSE06's."}, "notes": ["A carrier's mass is the harmonic mean over directions.", "The distance to the next band is the least at one k-point, among the states within 0.1 eV of the edge.", "Values are capped at 50 mₑ. A heavier mass is only rough, and the interpolation's noise can make it far too light.", "The remaining notes are on the crystal's structure and ground state.", "The gap in r²SCAN+rVV10 is typically 20 to 30% too narrow, by our tests."], "structure": {"cell": {"a": 4.871, "c": 5.648}, "sites": [["Li", "2d", "1/3", "2/3", 0.3144], ["Hf", "1a", 0, 0, 0], ["B", "2d", "1/3", "2/3", 0.786], ["O", "6g", 0.063, 0.374, 0.7832]], "relaxed_in": "r²SCAN+rVV10", "starting_structure": "a calculated one from the Alexandria database"}, "values": {"electron_mass_mₑ": 1.8, "electron_masses_by_direction_mₑ": {"in the ab plane": 1.5, "along c": 3.3}, "electron_density_of_states_mass_mₑ": 3.9, "effective_density_of_conduction_states_at_300_K_per_cm3": 1.9e+20, "conduction_bottom_at": "L", "distance_to_the_next_conduction_band_eV": 0.45, "hole_mass_mₑ": 3.4, "hole_masses_by_direction_mₑ": {"in the ab plane": 2.3, "along c": "over 50"}, "hole_density_of_states_mass_mₑ": 13, "effective_density_of_valence_states_at_300_K_per_cm3": 1.1e+21, "valence_top_at": "M", "distance_to_the_next_valence_band_eV": 0.15}, "ground_state": {"method": "r²SCAN+rVV10", "program": "dft", "energy_above_hull_meV_per_atom": 98, "magnetic_order": "none"}, "notes_on_the_results": {"notes": ["Holes, whose edge lies at M: 2.29 mₑ in the ab plane and 360 along c, with a harmonic mean of 3.43. Their density-of-states mass, with all bands and valleys, is 12.7 mₑ. At the edge's own wavevector, the next band lies 0.53 eV lower. Among the states within 0.1 eV of the edge, that vertical distance falls to about 0.15 eV."]}, "run_times": {"this_property": ["r²SCAN+rVV10 single point with band energies (11 atoms, 81 k-points, bands at 88 k-points): 13 s on 4 vCPUs (Intel Xeon).", "r²SCAN+rVV10 single point with band energies, 4 runs (11 atoms, 81 k-points): from 6 s (bands at 284 k-points) to 20 s (bands at 262 k-points) on 16 vCPUs (Intel Xeon), summing to 44 s.", "BoltzTraP2, band interpolation and Boltzmann transport (11 atoms, 5 bands, 594 irreducible k-points): 8 s on 4 vCPUs (AMD EPYC).", "Together these used 13 vCPU-minutes."]}}